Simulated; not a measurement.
{"formula": "InGaO3", "space_group": "P6_3/mmc", "property": "relaxed structure and ground state", "method": {"name": "LDA", "program": "dft", "in_general": "The crystal is relaxed with density functional theory in a plane-wave PAW code, using LDA, the local density approximation, with spin. DFT starts from a learned potential's guess (PET-MAD or PET-OMat) where that lies near the starting structure, and from the starting structure too where the guess goes far. A few collinear magnetic orders are tried wherever a moment survives, and the relaxation keeps the starting symmetry unless such an order lowers it. All this is at 0 K, for perfectly ordered crystals, without zero-point energy, spin–orbit coupling, a Hubbard U or long-range dispersion forces.", "caveats": ["Its PAW files were made for PBE, and in tests two programs' LDA formation energies typically differed by 0.01 eV per atom, and by 0.02 in oxides."]}, "values": {"volume_Å3_per_atom": 11.2, "density_g_per_cm3": 6.89, "formation_energy_eV_per_atom": -2.039, "band_gap_eV": 1.73, "least_direct_gap_eV": 2.01, "magnetic_order": "none"}, "structure": {"cell": {"a": 3.292, "c": 11.932}, "sites": [["In", "2a", 0, 0, 0], ["Ga", "2c", "1/3", "2/3", 0.25], ["O", "2b", 0, 0, 0.25], ["O", "4f", "1/3", "2/3", 0.0874]], "relaxed_in": "LDA", "starting_structure": "a measured one from the Crystallography Open Database", "before_relaxation": {"space_group": "P6_3/mmc", "cell": {"a": 3.31, "c": 12.039}, "sites": [["In", "2a", 0, 0, 0], ["Ga", "2c", "1/3", "2/3", 0.25], ["O", "2b", 0, 0, 0.25], ["O", "4f", "1/3", "2/3", 0.0861]]}}, "measured": ["Measured at an unlisted temperature: a = 3.310 Å and c = 12.039 Å (Shannon and Prewitt, Journal of Inorganic and Nuclear Chemistry 30, 1389, 1968; COD 4031807). The relaxed volume is 2.0% smaller. In the measured cell, the relaxed fractional coordinates put every atom within 0.02 Å of its measured place."], "notes_on_the_results": {"notes": ["Relaxed InGaO₃: space group P6_3/mmc, 10 atoms in the primitive cell, 11.20 Å³ per atom, 6.89 g/cm³", "Neighbours: In has 6 O at 2.17 Å [InO₆ octahedron, angles 81 to 99°]. Ga has 5 O (3 at 1.90 and 2 at 1.94 Å) [GaO₅ trigonal bipyramid]. O1 has 3 Ga at 1.90 Å. O2 has 1 Ga at 1.94 Å and 3 In at 2.17 Å. The shortest In–In distance is 3.29 Å, Ga–Ga 3.29 Å and In–Ga 3.54 Å.", "Formation energy: −2.039 eV per atom, from tetragonal In (space group I4/mmm), α-Ga (space group Cmce) and O₂ molecules.", "Magnetism: no moments survive from a start with parallel spins.", "Band gap (LDA): 1.73 eV, indirect, from a point near k = (0.24, 0, 0) to Γ. The least direct gap is 2.01 eV, at Γ. Here k is in the reciprocal axes of the conventional cell."]}, "run_times": {"this_calculation": ["LDA single point, 2 runs (10 atoms): 5 s (484 k-points) and 6 s (98 k-points, spin-polarised) on 4 vCPUs (AMD EPYC).", "LDA relaxation (10 atoms, 98 k-points, 6 steps): 6 s on 4 vCPUs (AMD EPYC).", "LDA single point with band energies, 2 runs (10 atoms, 98 k-points): 3 s (bands at 13 k-points) and 6 s (bands at 79 k-points) on 4 vCPUs (AMD EPYC).", "Together these used 1.7 vCPU-minutes."]}}